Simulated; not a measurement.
{"formula": "BaNb2V2O11", "space_group": "R-3m", "property": "Seebeck coefficient against doping and temperature", "of": {"carriers": "holes"}, "method": {"name": "Boltzmann equation at a constant relaxation time, on r²SCAN's bands with spin–orbit coupling", "program": "The DFT code and BoltzTraP2 26.3.1", "known_error": "In our only tests with gaps over 1 eV in r²SCAN, on three oxides and TiCoSb, whose gaps reach 2.2 eV, it fell short of all 14 measured coefficients, typically by a third. Our checks add no k-points between the lines that a note describes, so a value can occasionally be off by several times what they show, above all where many bands cross near an edge, as in a supercell."}, "notes": ["Each mass is that of one parabolic band with as many holes and the same conductivity or Seebeck coefficient.", "While one sign of carrier conducts, the coefficient depends on how the relaxation time changes with energy, and not on its length. The second set of values has scattering in proportion to the density of states, which in doped crystals missed measurements by more, nearly always falling short, and sometimes had the wrong sign.", "Doping only moves the Fermi level in the static crystal's bands, which is crude at 10²¹ per cm³. Phonon drag and polarons are left out, and whether the crystal can be so doped or so heated isn't calculated.", "The remaining notes are on the crystal's structure and ground state.", "In our tests on thirteen oxides of pentavalent V, the gap in r²SCAN was from 13% narrower than the measured one to 30% wider, and more often wider."], "caution": "Some of these results are doubtful; see the notes after them.", "structure": {"cell": {"a": 5.556, "c": 28.258}, "sites": [["Ba", "3a", 0, 0, 0], ["Nb", "6c", 0, 0, 0.1306], ["V", "6c", 0, 0, 0.3982], ["O", "6c", 0, 0, 0.3402], ["O", "9d", 0.5, 0, 0.5], ["O", "18h", 0.1616, 0.8384, 0.0831]], "relaxed_in": "r²SCAN", "starting_structure": "a calculated one from the Materials Project"}, "values": {"net_doping_per_cm3": [1e+18, 1e+19, 1e+20, 1e+21], "seebeck_coefficient_microvolt_per_K": {"300 K": [617, 418, 224, 107], "600 K": [741, 543, 348, 180], "900 K": [807, 609, 412, 225]}, "seebeck_coefficient_with_scattering_by_density_of_states_microvolt_per_K": {"300 K": [587, 388, 188, 0], "600 K": [659, 461, 264, 84], "900 K": [724, 526, 328, 145]}, "seebeck_coefficient_by_axis_microvolt_per_K": {"a": {"300 K": [614, 416, 222, 101], "600 K": [736, 538, 344, 177], "900 K": [804, 606, 409, 223]}, "c": {"300 K": [951, 752, 541, 215], "600 K": [850, 651, 449, 223], "900 K": [859, 660, 461, 256]}}, "conductivity_over_relaxation_time_1e18_per_ohm_m_s": {"300 K": [0.013, 0.12, 1.2, 9.4], "600 K": [0.0094, 0.093, 0.92, 7.9], "900 K": [0.0074, 0.074, 0.73, 6.7]}, "conductivity_over_relaxation_time_by_axis_1e18_per_ohm_m_s": {"a": {"300 K": [0.019, 0.19, 1.8, 13], "600 K": [0.014, 0.14, 1.3, 11], "900 K": [0.011, 0.11, 1.0, 9.5]}, "c": {"300 K": [0.00025, 0.0025, 0.032, 1.5], "600 K": [0.001, 0.01, 0.11, 1.4], "900 K": [0.0012, 0.012, 0.12, 1.2]}}, "fermi_level_below_the_valence_band_top_eV": {"300 K": [-0.13, -0.07, 0.0, 0.1], "600 K": [-0.32, -0.2, -0.08, 0.06], "900 K": [-0.54, -0.36, -0.18, 0.01]}, "conductivity_mass_in_electron_masses": {"300 K": [2.2, 2.3, 2.3, 3.0], "600 K": [3.0, 3.0, 3.1, 3.6], "900 K": [3.8, 3.8, 3.8, 4.2]}, "seebeck_mass_in_electron_masses": {"300 K": [2.6, 2.6, 2.5, 3.9], "600 K": [3.4, 3.4, 3.5, 4.0], "900 K": [3.8, 3.8, 3.8, 4.0]}, "highest_power_factor_over_relaxation_time_1e10_W_per_m_K2_s": {"300 K": 11, "600 K": 26, "900 K": 34}, "doping_at_that_power_factor_per_cm3": {"300 K": 1e+21, "600 K": 1e+21, "900 K": 1e+21}, "seebeck_coefficient_at_that_power_factor_microvolt_per_K": {"300 K": 107, "600 K": 180, "900 K": 225}, "gap_of_these_bands_eV": 2.58}, "ground_state": {"method": "r²SCAN", "program": "dft", "energy_above_hull_meV_per_atom": 0, "magnetic_order": "none"}, "notes_on_the_results": {"notes": ["The bands have a gap of 2.58 eV, against a gap of 2.62 eV without spin–orbit coupling.", "Within 0.3 eV of their top, the valence bands have maxima at the zone-boundary point k = (0, 0, 1.5) (one valley), at the zone-boundary point k = (0, 0.5, 1) (3 valleys, 0.12 eV lower), at Γ (one valley, 0.17 eV lower), at Γ (one valley, 0.19 eV lower) and further off at other points. Here k is in the reciprocal axes of the conventional cell. Valleys with a barrier of under 15 meV between them count as one. Where two bands cross, the interpolation can make the crossing look like a valley.", "The sums count the calculated bands' states within 1.2 eV of the band edges, with BoltzTraP2's limit on the Fermi function's argument (fd._FD_XMAX) set to 60. For the second set, our script finds the mean squared velocity at each energy in bins of 0.005 meV, on up to eight randomly shifted k-meshes.", "BoltzTraP2 interpolated the bands from 157 k-points that symmetry leaves distinct, and misses further points near the edges by about 1 meV. The crystal's lattice planes lie up to 9.4 Å apart, so each k-point near a band edge was put on a line of 16 across the zone, at right angles to those planes. As a check, the sums were repeated with lines of half as many, and with a Fourier series that is smoother from one line to the next, each time with other random shifts. That changes the given tables of Seebeck coefficients and conductivities by 3% or less, with a coefficient's size taken as at least 86 μV/K and at most 500.", "The values without an axis are for grains of all orientations side by side. It can conduct under 5% as well along c as it does at best, so the coefficient there is of little use.", "The highest power factor is sought among the dopings of 10¹⁷ to 10²¹ per cm³ that give the coefficient the carriers' own sign, and leave the Fermi level within 0.5 eV of the gap. At 300, 600 and 900 K it is still rising at one of those limits."]}, "run_times": {"this_property": ["r²SCAN+SOC single point with band energies, 3 runs (16 atoms, 32 k-points): from 15 s (bands at 28 k-points) to 28 s (bands at 117 k-points) on 16 vCPUs, summing to 59 s.", "BoltzTraP2, band interpolation and Boltzmann transport, 3 runs (16 atoms, 12 bands): from 13 s to 15 s (both of those: 157 irreducible k-points) on 4 vCPUs (AMD EPYC), summing to 42 s.", "BoltzTraP2, band interpolation and search for valleys (16 atoms, 12 bands, 46 irreducible k-points): 3 s on 4 vCPUs (Intel Xeon).", "Together these used 19 vCPU-minutes."]}}